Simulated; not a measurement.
{"formula": "YOs2Si2", "space_group": "I4/mmm", "property": "Raman spectrum", "method": {"name": "harmonic modes at Γ, from force constants by perturbation theory in r²SCAN", "program": "Our DFT code, with our own scripts for the modes and their symmetries", "known_error": "In our tests on 8 metals, half of 23 measured Raman lines were met within 2.1%, but three were 13 to 15% off."}, "notes": ["Only a few kinds of bond are examined in naming a mode's motion, so it may also stretch others.", "The lines' areas aren't calculated.", "The k-points can move a metal's low modes far: in our tests a denser mesh raised one by half in one metal, and made a large imaginary one real in another.", "The values leave out spin–orbit coupling."], "caution": "Some of these results are doubtful; see the notes after them.", "structure": {"cell": {"a": 4.164, "c": 9.621}, "sites": [["Y", "2a", 0, 0, 0], ["Os", "4d", 0, 0.5, 0.25], ["Si", "4e", 0, 0, 0.3704]], "relaxed_in": "r²SCAN", "starting_structure": "a calculated one from the Materials Project"}, "values": {"lines_allowed_by_symmetry": 4, "strongest_line_cm-1": null, "strongest_line_percent_of_area": null, "strongest_line_efficiency_1e-9_per_cm_per_sr": null, "total_efficiency_1e-9_per_cm_per_sr": null, "lines": [{"frequency_cm-1": 137, "symmetry": "B1g", "kinetic_energy_and_motion": "Os 100%"}, {"frequency_cm-1": 146, "symmetry": "Eg", "kinetic_energy_and_motion": "Os 91%"}, {"frequency_cm-1": 400, "symmetry": "Eg", "kinetic_energy_and_motion": "Si 91%; stretches Os–Si"}, {"frequency_cm-1": 413, "symmetry": "A1g", "kinetic_energy_and_motion": "Si 100%; stretches Si–Si and Os–Si"}], "optical_modes_by_where_symmetry_allows_them": {"Raman": "A1g + B1g + 2Eg", "infrared": "2A2u + 2Eu"}}, "ground_state": {"method": "r²SCAN", "program": "our DFT code", "energy_above_hull_meV_per_atom": 0, "magnetic_order": "none"}, "repeats": [{"of": "the Raman spectrum", "report": ["Where the record gives no value, any figure that this repeat has for it isn't a value either.", "The force constants were calculated again, by displacements in VASP with r²SCAN, on the first calculation's structure, with no atom relaxed again. The highest mode lies at 412 cm⁻¹."]}], "notes_on_the_results": {"notes": ["In r²SCAN the crystal has no gap, so any laser would be in resonance.", "A separate calculation of its harmonic spectrum, by frozen waves, found no imaginary mode at its own wavevectors."]}, "run_times": {"this_property": ["Our DFT code, r²SCAN DFPT Γ-point phonons with their ground state (5 atoms, 1,125 k-points): 47 s on 16 vCPUs (AMD EPYC)."]}}